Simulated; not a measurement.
{"formula": "KNiF3", "space_group": "Pm-3m", "property": "relaxed structure and ground state", "method": {"name": "BEEF-vdW", "program": "VASP 6.6.1", "in_general": "The crystal is relaxed with density functional theory in VASP, a plane-wave PAW code, using BEEF-vdW, a nonlocal van der Waals functional that was trained on molecules, solids and surfaces, with spin. DFT starts from a learned potential's guess (PET-MAD or PET-OMat) where that lies near the starting structure, and from the starting structure too where the guess goes far. A few collinear magnetic orders are tried wherever a moment survives, and the relaxation keeps the starting symmetry unless such an order lowers it. All this is at 0 K, for perfectly ordered crystals, without zero-point energy, spin–orbit coupling or a Hubbard U. VASP gives the energies, forces and stresses, and our own optimiser moves the atoms and the cell, with the stress corrected for the finite cutoff."}, "values": {"volume_Å3_per_atom": 13.9, "density_g_per_cm3": 3.7, "formation_energy_eV_per_atom": -2.354, "band_gap_eV": 1.73, "least_direct_gap_eV": 1.73, "magnetic_order": "antiferromagnetic", "net_spin_moment_μB_per_formula_unit": 0.0, "largest_atomic_spin_moment_μB": 1.6}, "structure": {"cell": {"a": 4.111}, "sites": [["K", "1a", 0, 0, 0], ["Ni", "1b", 0.5, 0.5, 0.5], ["F", "3c", 0, 0.5, 0.5]], "relaxed_in": "BEEF-vdW", "starting_structure": "a measured one from the Crystallography Open Database", "before_relaxation": {"space_group": "Pm-3m", "cell": {"a": 4}, "sites": [["K", "1a", 0, 0, 0], ["Ni", "1b", 0.5, 0.5, 0.5], ["F", "3c", 0, 0.5, 0.5]]}}, "measured": ["Measured at an unlisted temperature: a = 4.000 Å (Wyckoff, The Structure of Crystals, second edition, 1931; COD 5910032). Cells that old were often given in kX units, and so may be 0.2% too short. The relaxed volume is 8.6% larger."], "notes_on_the_results": {"notes": ["Relaxed KNiF₃: space group Pm-3m, 5 atoms in the primitive cell, 13.90 Å³ per atom, 3.70 g/cm³", "Neighbours: K has 12 F at 2.91 Å [KF₁₂ cuboctahedron]. Ni has 6 F at 2.06 Å [NiF₆ octahedron]. F has 2 Ni at 2.06 Å (180° apart) and 4 K at 2.91 Å. The shortest K–Ni distance is 3.56 Å.", "Formation energy: −2.354 eV per atom, from bcc K (space group Im-3m), ferromagnetic fcc Ni (space group Fm-3m) and F₂ molecules.", "Magnetism: antiferromagnetic, with no net moment. Spins are opposed in all of the Ni–Ni pairs at 4.11 Å and in none at 5.81 Å. The spins form alternating (111) layers, 2.4 Å apart. The pairs that F bridges at over 140° are Ni–F–Ni at 4.11 Å (180°), all opposed. The moments within atomic spheres, whose radii are about 0.4 of each atom's shortest bond and so grow with it, are Ni ±1.60 μB.", "This is the lowest state found from five collinear starts. On the structure relaxed from parallel spins, rougher runs with fewer k-points give the states these energies in meV per Ni, by the share of Ni–Ni pairs that are opposed: this order (all at 4.13 Å), −152; 2/3 at 4.13 Å, −106; 1/3 at 4.13 Å, −54; parallel, 0. With each relaxed and with the full k-points, this state lies 152 meV per Ni below parallel spins. The list leaves out the state without moments, which lies at +629.", "Band gap (BEEF-vdW): 1.73 eV, direct. That is in the zone of the magnetic cell, which is twice as large as the crystal's primitive cell and folds its bands."]}, "run_times": {"this_calculation": ["VASP, BEEF-vdW single point, 10 runs: from 9 s (5 atoms, 54 k-points, light settings) to 56 s (10 atoms, 5×5×5 k-mesh, spin-polarised) on 16 vCPUs, summing to 4.8 min.", "The learned potential PET-OMat, finite-difference Hessian to precondition DFT's relaxation, 2 runs: 10 s (10 atoms) and 11 s (5 atoms) on 4 vCPUs (AMD EPYC).", "VASP, BEEF-vdW relaxation, 2 runs (5×5×5 k-mesh, spin-polarised, 3 steps): 55 s (5 atoms) and 3.2 min (10 atoms) on 16 vCPUs (AMD EPYC).", "VASP, BEEF-vdW single point with band energies (10 atoms, 5×5×5 k-mesh, bands at 63 k-points, spin-polarised): 2.7 min on 16 vCPUs (AMD EPYC).", "Together these used 3.1 vCPU-hours."]}}